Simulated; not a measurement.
{"about": "The threshold displacement energy is the least kinetic energy that one atom of a crystal has to be given for a defect to be left behind. It decides which ions and electrons damage the crystal in plasma etching, ion implantation and electron microscopy, and it depends strongly on the direction of the kick.", "case": "In, bonded to 4 As, in InGaAs2 (CuAu-ordered zinc blende structure), kicked in one direction (about 3° off [0 0 1], 50° from pointing at a bonded neighbour)", "series": ["Displacing In, bonded to 4 As, in InGaAs2 (CuAu-ordered zinc blende structure), as the kick's direction (indexed in pseudo-cubic axes) changes", "Displacing an atom A, bonded to 4 Z, in crystals AXZ2 of the CuAu-ordered zinc blende structure, with the kick's direction fixed (about 3° off [0 0 1], 50° from pointing at a bonded neighbour), as the crystal changes"], "method": "Born–Oppenheimer molecular dynamics in r²SCAN, in VASP (plane waves to 300 eV, the PAW files In_d_GW, Ga, As, one mean-value k-point, no spin, and Gaussian smearing of 0.1 eV), in a cell of 144 atoms at the lattice constants of r²SCAN. One atom of the relaxed crystal is given the kick, and our own velocity Verlet integrator moves the atoms on VASP's forces. Friction on the half of the atoms that lie farthest from the kick stands in for the rest of the crystal. A trajectory ends once every atom is back on a site of its own element, though not necessarily its first one, or once the damage has stopped changing. What is left is then relaxed, and counts as damage if an atom is still out of place and the cell lies over 0.5 eV above the perfect one. The kick is raised in strides of 20%, or more while no atom gets far, and the first stride that leaves damage is halved. Where an atom first went over 1.8 bonds and came back, at under two thirds of the threshold, the kicks 9.5% on either side are tried too. This ordered crystal stands in for the alloy in chips, which is random.", "limits": "The nuclei are classical and start at rest, with no thermal or zero-point motion, which would blur the threshold. The electrons stay in their lowest state without spin, so excited states and doping play no part. The cell as a whole is neutral, though a vacancy and an interstitial in it can take opposite charges. Damage counts as lasting if it's still there at the end, however small the barrier to its healing, so much of it may not survive at room temperature. A stronger kick doesn't always leave more damage, and a narrow window of damage can be missed between the kicks that were tried, or below them.", "tests_of_the_method": "The cell's size, the friction and the rules for ending a trajectory were tested without DFT, on 180 thresholds in eight classical models of Si, diamond, SiC, GaN, CdTe, quartz and MgO, against longer runs in cells of about 4,000 atoms with no friction, and with the damage relaxed in both. Of the thresholds for any damage, 60% were the same and 86% within 20%, but 8% differed by over a factor of 1.5, and those for a vacancy and an interstitial did about as well. In the same models a search in steps of 9.5% found a lower window of damage in a tenth of the cases, a median 30% lower. The PAW files' errors at short range are from two free atoms' energy in r²SCAN, in VASP at 400 eV, less that with all electrons, in PySCF. Of 24 relaxed vacancy–interstitial pairs that were drawn at random (in Al2O3, AlN, GaAs, Ge, MgO, Si3N4, SiC, SiGe, SiO2), and run for 0.5 ps at about 250 K, 24 lasted. ", "lab_check": "In tetrahedral semiconductors this method passed its check against measurements. It sets r²SCAN's least threshold for a vacancy and an interstitial, over 10 to 16 directions, against one study's least threshold for each atom, as measured by irradiation with electrons: Si in Si, 10.4 against 12.9 eV (−19%, Loferski and Rappaport, Phys. Rev. 111, 432 (1958)); Ge in Ge, 9.52 against 14.5 eV (−34%, Loferski and Rappaport, Phys. Rev. 111, 432 (1958)); C in diamond, 31.1 against 35 eV (−11%, Phys. Rev. B 14, 3690 (1976)); C in SiC (3C), 18 against 21 eV (−14%, Limoge, C. R. Physique 9, 370 (2008)); As in GaAs, 10.4 against 10 eV (+4%, Barry et al., IEEE Trans. Nucl. Sci. 37, 1726 (1990)); P in InP, 10.4 against 8 eV (+30%, Massarani and Bourgoin, Phys. Rev. B 34, 2470 (1986)); Ga in GaN, 23.7 against 19 eV (+25%, IEEE Trans. Nucl. Sci. (2002)). The median error is 19%, against a pass mark of 25%. Of the 13 pairs whose measured values differ by a factor of 1.5 or more, 11 are in the right order, against a mark of 80%, and the error in their log ratios is 32% of those ratios' size, against a mark of 50%. Our rule for an empty site was changed after InP's first results had been seen. That is 7 of the 14 atoms that were planned, and the rest were left out for their cost and their little use in chips. Indium in InP wasn't among them, as its two measurements disagree (3 to 4 eV, and 6.7), but our 10.4 eV is at least 55% over both, and with 6.7 the pairs' order would just miss its mark. Our damage may be among any element and has to last only a picosecond or less, whereas a measurement is put down to one element, and sees only defects that last far longer.", "crystal_in_r²SCAN": {"name": "InGaAs2 (CuAu-ordered zinc blende structure)", "axes_in_which_directions_are_indexed_Å": {"a": [4.153, 4.153, 0.0], "b": [-4.153, 4.153, 0.0], "c": [0.0, 0.0, 5.921]}, "volume_per_atom_Å³": 25.53, "masses_Da": {"In": 114.82, "Ga": 69.72, "As": 74.92}, "shortest_distance_between_the_supercell's_images_Å": 17.2, "the_struck_atom's_bonds_Å": {"As": [2.62, 2.62, 2.62, 2.62]}, "the_struck_atom's_Bader_charge": 0.78, "mean_Bader_charges": {"In": 0.78, "Ga": 0.68, "As": -0.73}}, "direction": {"name": "about 3° off [0 0 1], 50° from pointing at a bonded neighbour", "unit_vector": [0.019, 0.049, 0.999], "atoms_near_its_line": [{"element": "As", "ahead_Å": 1.49, "aside_Å": 2.15}, {"element": "As", "ahead_Å": 1.7, "aside_Å": 2.0}, {"element": "As", "ahead_Å": 4.28, "aside_Å": 2.17}, {"element": "As", "ahead_Å": 4.36, "aside_Å": 2.01}]}, "threshold_displacement_energy_in_r²SCAN": {"for_any_lasting_damage": {"eV": 18.0, "between_eV": [17.2, 18.8]}, "for_a_vacancy_and_an_interstitial": {"eV": 18.0, "between_eV": [17.2, 18.8]}, "about": "Each is the middle of the two kicks that it lies between. The second needs an empty site: one that is left over when as many sites as possible are each given an atom of their own, within 0.8 of their shortest bond, or 0.65 for an atom of another element that has a nearer site. The second is usually sought up to three times the first, or 153 eV. The first also counts switched bonds and swapped atoms, if they cost over 0.5 eV. Either counts damage among any of the crystal's elements, and not only the struck one."}, "kicks_tried_in_r²SCAN": [{"kick_eV": 6.91, "outcome": "no damage: the crystal healed as it was relaxed", "farthest_move_of_the_struck_atom_Å": 2.74, "most_kinetic_energy_of_another_atom_eV": 0.9, "fs": 519, "steps": 77, "drift_in_energy_as_percent_of_the_kick": 1.4}, {"kick_eV": 8.29, "outcome": "no damage: the crystal healed as it was relaxed", "farthest_move_of_the_struck_atom_Å": 3.06, "most_kinetic_energy_of_another_atom_eV": 1.1, "fs": 486, "steps": 75, "drift_in_energy_as_percent_of_the_kick": 1.8}, {"kick_eV": 9.95, "outcome": "no damage: the crystal healed as it was relaxed", "farthest_move_of_the_struck_atom_Å": 3.34, "most_kinetic_energy_of_another_atom_eV": 1.2, "fs": 478, "steps": 77, "drift_in_energy_as_percent_of_the_kick": 1.9}, {"kick_eV": 11.9, "outcome": "no damage: the crystal healed", "farthest_move_of_the_struck_atom_Å": 3.6, "most_kinetic_energy_of_another_atom_eV": 1.3, "fs": 703, "steps": 111, "drift_in_energy_as_percent_of_the_kick": -0.2}, {"kick_eV": 14.3, "outcome": "no damage: the crystal healed", "farthest_move_of_the_struck_atom_Å": 3.84, "most_kinetic_energy_of_another_atom_eV": 1.3, "fs": 695, "steps": 112, "drift_in_energy_as_percent_of_the_kick": 0.5}, {"kick_eV": 17.2, "outcome": "no damage: the crystal healed", "farthest_move_of_the_struck_atom_Å": 4.5, "most_kinetic_energy_of_another_atom_eV": 2.2, "fs": 1452, "steps": 219, "drift_in_energy_as_percent_of_the_kick": -1.1}, {"kick_eV": 18.8, "outcome": "damage (empty sites: 1 In; atoms between sites or sharing one: 1 In)", "farthest_move_of_the_struck_atom_Å": 6.12, "most_kinetic_energy_of_another_atom_eV": 3.2, "stored_energy_eV": 5.24, "fs": 1514, "steps": 232, "drift_in_energy_as_percent_of_the_kick": -0.2}, {"kick_eV": 20.6, "outcome": "damage (empty sites: 1 In; atoms between sites or sharing one: 1 In)", "farthest_move_of_the_struck_atom_Å": 6.27, "most_kinetic_energy_of_another_atom_eV": 4.4, "stored_energy_eV": 5.24, "fs": 1188, "steps": 194, "drift_in_energy_as_percent_of_the_kick": -0.5}], "course_of_the_weakest_damaging_kick_in_r²SCAN": {"kick_eV": 18.8, "columns": ["fs", "the struck atom's distance from its site, Å", "its kinetic energy, eV", "the cell's potential energy, eV"], "rows": [[7.02, 0.39, 18.08, 0.7], [11.13, 0.62, 17.13, 1.61], [15.36, 0.84, 15.9, 2.67], [22.02, 1.17, 14.16, 3.94], [33.93, 1.73, 12.31, 4.28], [49.04, 2.4, 11.28, 4.7], [74.12, 3.4, 6.85, 8.61], [112.09, 4.11, 0.13, 11.42], [166.35, 4.11, 0.01, 13.24], [254.4, 3.97, 0.01, 12.7], [375.89, 3.96, 0.02, 13.38], [563.39, 4.26, 0.18, 11.77], [838.92, 5.02, 0.18, 10.04], [1251.42, 5.76, 0.07, 7.32]], "highest_potential_energy": {"eV": 14.08, "as_percent_of_the_kick": 75, "fs": 194.4, "the_struck_atom's_distance_from_its_site_Å": 4.07}, "most_kinetic_energy_of_another_atom": {"element": "In", "eV": 3.16, "fs": 117.1}, "closest_approaches_Å": {"As–As": 2.19, "As–Ga": 2.18, "As–In": 2.14, "Ga–Ga": 3.45, "Ga–In": 2.9, "In–In": 2.23}, "error_of_the_PAW_files_for_two_free_atoms_that_close_as_percent_of_the_kick": {"As–As": -0.1, "As–Ga": 0.1, "As–In": -0.1, "In–In": -0.2}}, "what_it_leaves_in_r²SCAN": {"kick_eV": 18.8, "the_struck_atom_ends": "on another site of its own element, 5.7 Å from its start", "empty_sites": [{"element": "In", "from_the_struck_atom's_site_Å": 0.0}], "atoms_out_of_place": 1, "those_atoms": [{"atom": "another In (number 96)", "moved_Å": 2.92, "nearest_site": "As", "from_that_site_Å": 2.46, "from_the_nearest_empty_site_or_its_periodic_image_Å": 8.85, "neighbours_Å": [["As", 2.61], ["As", 2.61], ["As", 2.63], ["As", 2.63], ["Ga", 3.12], ["Ga", 3.12], ["Ga", 3.12], ["Ga", 3.13]]}], "atoms_that_took_a_like_atom's_site": 1, "stored_energy_eV": 5.24, "stored_as_percent_of_the_kick": 28}, "energies_by_method": {"about": "Single points in VASP, without spin, on the r²SCAN structures from the kick of 18.8 eV, each less the perfect cell's energy in the same method. They show how far the methods agree on the energies behind the threshold, and aren't thresholds themselves.", "potential_energy_of_its_highest_frame": {"r²SCAN": {"eV": 14.08}, "PBEsol": {"eV": 12.18, "percent_over_r²SCAN": -13.5}, "RPBE": {"eV": 12.8, "percent_over_r²SCAN": -9.1}, "HSE06": {"eV": 14.29, "percent_over_r²SCAN": 1.5}, "with_other_settings": {"r²SCAN on four k-points": {"eV": 14.03, "percent_over_r²SCAN": -0.4}}, "the_methods_agree_on_its_sign": true}, "energy_stored_in_the_relaxed_damage": {"r²SCAN": {"eV": 5.24}, "PBEsol": {"eV": 4.48, "percent_over_r²SCAN": -14.5}, "RPBE": {"eV": 4.45, "percent_over_r²SCAN": -15.1}, "HSE06": {"eV": 5.49, "percent_over_r²SCAN": 4.7}, "with_other_settings": {"r²SCAN on four k-points": {"eV": 5.28, "percent_over_r²SCAN": 0.7}}, "the_methods_agree_on_its_sign": true}, "spin": "In r²SCAN, a start from parallel moments on the atoms around the damage finds no lower state with spin."}, "projectiles_from_r²SCAN's_threshold_for_any_damage": {"about": "The least energy with which each could hand a free atom of this element 18.0 eV, in one head-on collision. These aren't a real ion's thresholds: it loses energy on its way in and pushes on several atoms at once, but in a compound can hand on more by way of another element's atom.", "ions_eV": {"H": 522.0, "He": 138.0, "B": 57.2, "F": 36.9, "Ar": 23.5, "As": 18.8, "Xe": 18.1}, "electron_keV": 595.0}, "repeats": [{"method": "RPBE in place of r²SCAN, at its own lattice constants", "about": "Its search began at the main one's two deciding kicks, and has the same steps of 9.5%, so a smaller change may not show. Even two runs of one kick with the same settings can end differently, as tiny differences grow, so a change needn't come from what was altered.", "threshold_for_any_lasting_damage_eV": 13.7, "percent_over_the_main_one": -24, "kicks_that_left_no_damage_eV": [11.9, 13.1], "kicks_that_left_damage_eV": [14.3, 17.2, 18.8]}], "structures": {"about": "Lengths are in Å, positions are Cartesian, and atoms are counted from 0.", "primitive_cell": {"symbols": ["In", "Ga", "As", "As"], "cell": [[4.1531, 0.0, 0.0], [0.0, 4.1531, 0.0], [0.0, 0.0, 5.9211]], "positions": [[0.0, 0.0, 0.0], [2.0765, 2.0765, 2.9606], [0.0, 2.0765, 1.5979], [2.0765, 0.0, 4.3232]]}, "struck_atom_of_the_primitive_cell": 0, "supercell_in_primitive_vectors": [[3, 0, 2], [0, 3, 2], [-3, 0, 2]], "struck_atom_of_the_supercell": {"number": 0, "starts_at": [-8.306, 0.0, 11.842]}, "supercell_after_the_kick_of_18.8_eV": {"symbols": ["In", "Ga", "As", "As", "In", "Ga", "As", "As", "In", "Ga", "As", "As", "In", "Ga", "As", "As", "In", "Ga", "As", "As", "In", "Ga", "As", "As", "In", "Ga", "As", "As", "In", "Ga", "As", "As", "In", "Ga", "As", "As", "In", "Ga", "As", "As", "In", "Ga", "As", "As", "In", "Ga", "As", "As", "In", "Ga", "As", "As", "In", "Ga", "As", "As", "In", "Ga", "As", "As", "In", "Ga", "As", "As", "In", "Ga", "As", "As", "In", "Ga", "As", "As", "In", "Ga", "As", "As", "In", "Ga", "As", "As", "In", "Ga", "As", "As", "In", "Ga", "As", "As", "In", "Ga", "As", "As", "In", "Ga", "As", "As", "In", "Ga", "As", "As", "In", "Ga", "As", "As", "In", "Ga", "As", "As", "In", "Ga", "As", "As", "In", "Ga", "As", "As", "In", "Ga", "As", "As", "In", "Ga", "As", "As", "In", "Ga", "As", "As", "In", "Ga", "As", "As", "In", "Ga", "As", "As", "In", "Ga", "As", "As", "In", "Ga", "As", "As"], "cell": [[12.4592, 0.0, 11.8422], [0.0, 12.4592, 11.8422], [-12.4592, 0.0, 11.8422]], "positions": [[-8.31, -0.01, 17.54], [-6.36, 2.08, 14.68], [-8.31, 1.72, 13.24], [-6.18, 0.0, 16.09], [-8.31, 3.97, 11.92], [-6.23, 6.24, 14.78], [-8.31, 6.16, 13.42], [-6.2, 4.14, 16.11], [-8.31, 4.37, 17.58], [-6.22, 6.3, 20.74], [-8.31, 6.25, 19.38], [-6.21, 4.23, 22.12], [-8.31, 8.35, 17.78], [-6.24, 10.52, 20.8], [-8.31, 10.39, 19.38], [-6.27, 8.36, 22.09], [-4.14, 0.0, 5.93], [-2.12, 2.08, 8.88], [-4.19, 2.06, 7.53], [-2.15, 0.0, 10.23], [-4.35, 0.0, 11.75], [-2.14, 2.08, 14.8], [-4.19, 2.04, 13.42], [-2.08, 0.0, 16.16], [-4.16, 0.0, 17.74], [-2.04, 2.08, 20.72], [-4.11, 2.09, 19.33], [-2.01, 0.0, 22.08], [-4.2, 4.12, 11.84], [-2.08, 6.23, 14.8], [-4.15, 6.21, 13.43], [-2.08, 4.15, 16.16], [-4.16, 4.19, 17.75], [-2.08, 6.23, 20.72], [-4.15, 6.24, 19.36], [-2.05, 4.15, 22.08], [-4.11, 8.28, 11.85], [-2.01, 10.38, 14.8], [-4.13, 10.35, 13.47], [-2.08, 8.3, 16.17], [-4.15, 8.33, 17.77], [-2.12, 10.37, 20.72], [-4.18, 10.4, 19.37], [-2.1, 8.3, 22.08], [-4.2, 8.34, 23.68], [-2.14, 10.38, 26.64], [-4.19, 10.41, 25.26], [-2.08, 8.3, 28.01], [0.19, 0.0, -0.09], [2.21, 2.08, 2.84], [0.04, 2.04, 1.58], [2.02, 0.0, 4.25], [0.01, 0.0, 5.9], [1.96, 2.22, 8.88], [-0.05, 2.09, 7.49], [1.97, 0.0, 10.3], [-0.22, 0.0, 11.97], [2.06, 2.07, 14.83], [-0.02, 2.11, 13.47], [2.08, 0.0, 16.18], [-0.01, 0.0, 17.77], [2.09, 1.94, 20.8], [0.03, 2.07, 19.37], [2.43, 0.0, 22.27], [0.0, 4.19, 5.91], [2.06, 6.3, 8.9], [0.0, 6.25, 7.52], [2.06, 4.22, 10.28], [-0.04, 4.17, 11.85], [2.08, 6.22, 14.78], [-0.01, 6.25, 13.43], [2.08, 4.16, 16.17], [0.0, 4.13, 17.77], [2.06, 6.15, 20.74], [0.0, 6.21, 19.36], [2.11, 4.1, 22.09], [0.04, 4.12, 23.68], [2.08, 6.24, 26.62], [-0.01, 6.21, 25.27], [2.04, 4.14, 27.95], [0.04, 8.34, 11.84], [2.21, 10.38, 14.68], [0.04, 10.41, 13.42], [2.04, 8.32, 16.11], [0.01, 8.27, 17.75], [1.95, 10.24, 20.73], [-0.05, 10.37, 19.33], [2.06, 8.23, 22.12], [-0.05, 8.28, 23.69], [2.06, 10.38, 26.68], [-0.02, 10.35, 25.31], [2.08, 8.3, 28.01], [0.0, 8.33, 29.61], [2.09, 10.52, 32.64], [0.03, 10.39, 31.22], [2.11, 8.36, 33.93], [4.15, 0.0, 8.85], [6.35, 2.22, 8.88], [4.15, 2.21, 7.45], [6.34, 0.0, 10.3], [4.16, 0.0, 12.02], [6.24, 2.08, 14.83], [4.15, 2.14, 13.47], [6.23, 0.0, 16.18], [4.16, 0.0, 17.79], [6.21, 1.94, 20.8], [4.15, 2.07, 19.38], [5.87, 0.0, 22.26], [4.15, 4.21, 11.86], [6.23, 6.22, 14.78], [4.15, 6.3, 13.42], [6.23, 4.16, 16.17], [4.15, 4.11, 17.78], [6.24, 6.16, 20.74], [4.15, 6.21, 19.38], [6.19, 4.1, 22.09], [4.15, 8.48, 11.92], [6.1, 10.38, 14.68], [4.15, 10.73, 13.24], [6.26, 8.32, 16.11], [4.15, 8.1, 17.59], [6.35, 10.24, 20.73], [4.15, 10.25, 19.3], [6.24, 8.24, 22.12], [4.15, 8.24, 23.7], [6.24, 10.38, 26.68], [4.15, 10.31, 25.31], [6.23, 8.3, 28.01], [8.53, 0.0, 11.98], [10.44, 2.08, 14.8], [8.33, 2.11, 13.47], [10.39, 0.0, 16.16], [8.35, 4.17, 11.85], [10.38, 6.23, 14.8], [8.31, 6.25, 13.43], [10.38, 4.16, 16.17], [8.31, 4.13, 17.77], [10.38, 6.23, 20.72], [8.31, 6.21, 19.36], [10.36, 4.15, 22.09], [8.3, 8.27, 17.75], [10.42, 10.37, 20.72], [8.35, 10.37, 19.33], [10.41, 8.31, 22.09]]}}, "run_times": ["r²SCAN relaxation of the crystal's own cell in VASP (4 atoms): 435 s on 16 vCPUs (Intel Xeon).", "r²SCAN relaxation in VASP (144 atoms): 983 s on 32 vCPUs (AMD EPYC).", "a leg of a r²SCAN trajectory in VASP, 38 runs (144 atoms): 522 to 3,826 s each on 32 vCPUs (AMD EPYC, Intel Xeon).", "r²SCAN relaxation after a trajectory, in VASP, 5 runs (144 atoms): 577 to 1,898 s each on 32 vCPUs (AMD EPYC, Intel Xeon).", "single points in VASP (r²SCAN, PBEsol, RPBE), 3 runs (144 atoms): 531 to 628 s each on 32 vCPUs (AMD EPYC, Intel Xeon).", "single point in VASP (r²SCAN), 4 runs (144 atoms): 463 to 1,621 s each on 32 vCPUs (AMD EPYC, Intel Xeon).", "single points in VASP (r²SCAN, HSE06), 3 runs (144 atoms): 7,017 to 8,226 s each on 32 vCPUs (AMD EPYC, Intel Xeon).", "r²SCAN single point in VASP, with Bader's charges by critic2 (144 atoms): 457 s on 32 vCPUs (Intel Xeon).", "RPBE relaxation of the crystal's own cell in VASP (4 atoms): 573 s on 16 vCPUs (AMD EPYC).", "RPBE relaxation in VASP (144 atoms): 463 s on 32 vCPUs (AMD EPYC).", "a leg of a RPBE trajectory in VASP, 16 runs (144 atoms): 502 to 3,700 s each on 32 vCPUs (AMD EPYC, Intel Xeon).", "RPBE relaxation after a trajectory, in VASP, 3 runs (144 atoms): 742 to 776 s each on 32 vCPUs (AMD EPYC)."]}